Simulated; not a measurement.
{"formula": "CsK2RhCl6", "space_group": "Pmmn", "property": "electric field gradients and quadrupole couplings", "method": {"name": "r²SCAN+rVV10", "program": "dft", "known_error": "In our tests on 74 crystals, 83 quadrupole couplings of various elements lay typically 10% from the measured ones, and within 25% four times in five, though small ones can be far off."}, "notes": ["The gradients are for atoms at rest. Vzz is the tensor's principal value of largest size. A coupling is the size of eQVzz/h, for the isotope's tabulated quadrupole moment Q (Stone, IAEA, INDC(NDS)-0833, 2021). A site's number counts its element's sites in the structure's order.", "The remaining notes are on the crystal's structure and ground state.", "In our tests on compounds of Rh, Ir, Pd, Pt or Au with oxygen or a halogen, the gap in r²SCAN+rVV10 was typically 30 to 50% narrower than HSE06's, which may itself be too wide."], "caution": "Some of these results are doubtful; see the notes after them.", "structure": {"origin_choice": 2, "cell": {"a": 6.855, "b": 10.591, "c": 9.098}, "sites": [["Cs", "2a", 0.25, 0.25, 0.1586], ["K", "4e", 0.25, 0.0523, 0.6531], ["Rh", "2b", 0.25, 0.75, 0.333], ["Cl", "4e", 0.25, 0.5285, 0.3295], ["Cl", "4f", 0.5062, 0.25, 0.8478], ["Cl", "4f", 0.514, 0.25, 0.4784]], "relaxed_in": "r²SCAN+rVV10", "starting_structure": "a calculated one from the Alexandria database"}, "values": {"sites": {"Cs": {"Vzz_1e21_V_per_m2": -5.35, "asymmetry": 0.96, "isotope": "133Cs", "quadrupole_coupling_size_MHz": 0.443, "highest_NQR_line_MHz": 0.086}, "K": {"Vzz_1e21_V_per_m2": 1.25, "asymmetry": 0.74, "isotope": "39K", "quadrupole_coupling_size_MHz": 1.83, "highest_NQR_line_MHz": 0.994}, "Rh": {"Vzz_1e21_V_per_m2": 0.49, "asymmetry": 0.92}, "Cl1": {"Vzz_1e21_V_per_m2": 17.8, "asymmetry": 0.11, "Vzz_axis": "along b (towards a neighbouring Rh)", "isotope": "35Cl", "quadrupole_coupling_size_MHz": 35.1, "highest_NQR_line_MHz": 17.6}, "Cl2": {"Vzz_1e21_V_per_m2": 18.7, "asymmetry": 0.04, "Vzz_axis": "towards a neighbouring Rh", "isotope": "35Cl", "quadrupole_coupling_size_MHz": 37.0, "highest_NQR_line_MHz": 18.5}, "Cl3": {"Vzz_1e21_V_per_m2": 17.8, "asymmetry": 0.01, "Vzz_axis": "towards a neighbouring Rh", "isotope": "35Cl", "quadrupole_coupling_size_MHz": 35.1, "highest_NQR_line_MHz": 17.6}}}, "ground_state": {"method": "r²SCAN+rVV10", "program": "dft", "energy_above_hull_meV_per_atom": 75, "magnetic_order": "none"}, "notes_on_the_results": {"notes": ["By Löwdin's projections, Cl1's p orbital along the axis of Vzz holds 1.62 electrons, and the two across it 1.95 each on average; Cl2's p orbital along the axis of Vzz holds 1.60 electrons, and the two across it 1.95 each on average; Cl3's p orbital along the axis of Vzz holds 1.62 electrons, and the two across it 1.95 each on average. These counts move charge from anions to cations, so they compare only between sites with like neighbours, and to about 0.03 electron. In our tests such counts followed large changes of a gradient, but not always those of about 10%.", "Where the asymmetry is near 1, Vzz's sign and axis say little."]}, "run_times": {"this_property": ["r²SCAN+rVV10 single point with electric field gradients (20 atoms, 60 k-points): 17 s on 16 vCPUs (Intel Xeon).", "r²SCAN+rVV10 single point (20 atoms, 60 k-points): 25 s on 16 vCPUs (Intel Xeon).", "Together these used 11 vCPU-minutes."]}}